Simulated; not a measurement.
{"formula": "KBe2AsH2", "space_group": "Cmcm", "property": "Bader charges", "method": {"name": "r²SCAN, with Bader's analysis of the density", "program": "our DFT code", "known_error": "In our tests on over 100 crystals, our DFT code's and VASP's mean charges of an element differed by 0.01 e in the median, and by about 0.3 e at most, in perchlorates, where our DFT code's match a calculation with all the electrons."}, "notes": ["A Bader charge is not an oxidation state: in a salt it's usually smaller, and in an alloy it also counts how the atoms share the space.", "Our own script averages the atoms' charges, and gives any maximum of the density on a bond between two like atoms of a non-metal or metalloid to those atoms.", "The remaining notes are on the crystal's structure and ground state.", "The gap in r²SCAN is typically 20 to 30% too narrow, by our tests."], "values": {"mean_charges_e": {"K": 0.82, "Be": 1.61, "As": -2.24, "H": -0.9}, "mean_basin_volumes_Å3": {"K": 22.2, "Be": 2.2, "As": 42.2, "H": 13.0}}, "structure": {"cell": {"a": 6.992, "b": 12.375, "c": 4.384}, "sites": [["K", "4c", 0, 0.1727, 0.25], ["Be", "8e", 0.3323, 0, 0], ["As", "4c", 0, 0.6289, 0.25], ["H", "8g", 0.2052, 0.9565, 0.25]], "relaxed_in": "r²SCAN", "starting_structure": "a calculated one from the Alexandria database"}, "ground_state": {"method": "r²SCAN", "program": "our DFT code", "energy_above_hull_meV_per_atom": 0, "magnetic_order": "none"}, "run_times": {"this_property": ["Our DFT code, r²SCAN single point with Bader charges (12 atoms, 192 k-points): 15 s on 4 vCPUs (Intel Xeon)."]}}